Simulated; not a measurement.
{"material": "amorphous Mg₀.₇Si₀.₃O₀.₉₅N₀.₂₄ on GaN", "family": "amorphous insulators on GaN and silicon carbide", "design": {"channel": "GaN", "host": "Mg", "guest": "Si", "share": 0.3, "nitrogen": 0.2}, "what": "one cell of amorphous Mg₀.₇Si₀.₃O₀.₉₅N₀.₂₄", "formula": "Mg42N14O57Si18", "method": "Quenched from the melt with the learned potential PET-MAD, which also gave the vibrations, and relaxed with its cell in r²SCAN (our DFT code). The gap with vibrations is from one snapshot, so its difference from the gap at rest is noisy. A gap is at Γ. It passes over one filled level for every 20 anions, and up to as many empty ones that are spread over fewer than ten atoms. The optical permittivity is from r²SCAN in VASP.", "check_against_measurements": {"summary": "Barriers for holes were compared with 18 photoemission values from three groups, mostly of simple oxides on GaN. A change of insulator within one group's values was 0.63 eV off, against 1.03 eV for predicting no change, but among the metal oxides alone it was hardly better than predicting no change. Barriers for electrons failed the same check (1.6 eV off, no better than no change), and oxynitrides, the interface's own dipole and the other properties are unchecked.", "properties": {"barrier for holes": {"bar": "missed, with an error in a change of 0.63 eV, where 0.5 was allowed and predicting no change gives 1.03", "least_change_taken_as_resolved": "0.65 eV"}}, "failed": {"barrier for electrons": "an error in a change of 1.63 eV, against a bar of 0.50 and 1.60 for predicting no change"}}, "known_limit": "Against 12 measured cases on GaN and SiC, ten of this method's conduction edges were within about 0.8 eV, as often high as low. MgO's was about 3 eV too low, and that of an oxide of Al and Ti 1.5 eV too high. So a change in the barrier for electrons between insulators was no better than predicting none.", "caveats": ["By our own rule, a cell is partly crystallised if its cations' strongest Bragg peak is over half a perfect crystal's. Glassy ones have 0.15 to 0.4 of it, and some lie between.", "The hybrid's gaps of these glasses can miss those of real films by about 2 eV either way. Silica's is 9.9 eV against a measured 8.9 (Afanas'ev and Stesmans, 2000), and MgO's barriers on GaN are 2.3 eV for holes and 0.1 for electrons, against a measured 1.2 and 2.8 (Supardan and colleagues, 2019)."], "quench_ps": 14.1, "partly_crystallised": false, "density_g_cm3": 2.835, "optical_permittivity_zz": 2.906, "gap_ev": {"r2scan": 3.386, "hse06": 4.245, "dielectric_dependent_pbe0": 5.799, "dielectric_dependent_pbe0_with_vibrations": 5.519}, "cations": {"Mg": {"anions_around": 4.548, "median_bond_angstrom": 2.041}, "Si": {"anions_around": 4.0, "median_bond_angstrom": 1.662}}, "largest_force_left_ev_angstrom": 0.041, "structure_from_learned_potential": {"lattice_angstrom": [[11.569, 0.0, 0.0], [0.0, 11.569, 0.0], [0.0, 0.0, 11.569]], "sites_fractional": [["O", 0.0853, 0.7204, 0.6461], ["Mg", 0.0028, 0.2298, 0.5274], ["Mg", 0.2878, 0.517, 0.7456], ["Si", 0.7965, 0.2134, 0.1442], ["O", 0.2345, 0.9762, 0.3219], ["O", 0.4756, 0.9778, 0.0293], ["O", 0.5738, 0.7034, 0.0615], ["O", 0.3346, 0.7813, 0.0809], ["Mg", 0.8926, 0.8782, 0.8902], ["O", 0.1227, 0.2837, 0.6468], ["Mg", 0.4245, 0.408, 0.3903], ["O", 0.5651, 0.4205, 0.0365], ["N", 0.7101, 0.3474, 0.7767], ["Si", 0.2194, 0.8463, 0.0372], ["N", 0.23, 0.9922, 0.0472], ["N", 0.3537, 0.0597, 0.8534], ["Si", 0.3467, 0.9163, 0.387], ["Si", 0.2393, 0.2493, 0.579], ["Mg", 0.1013, 0.3418, 0.8035], ["O", 0.2315, 0.94, 0.6506], ["O", 0.1922, 0.164, 0.4762], ["O", 0.2605, 0.4494, 0.3056], ["Si", 0.6982, 0.0082, 0.2883], ["O", 0.6932, 0.6046, 0.8856], ["O", 0.984, 0.0661, 0.577], ["Mg", 0.562, 0.5488, 0.1555], ["O", 0.0299, 0.0093, 0.1999], ["O", 0.6263, 0.1172, 0.3381], ["Mg", 0.852, 0.4865, 0.1857], ["Mg", 0.6856, 0.0156, 0.0255], ["Mg", 0.1663, 0.5361, 0.9556], ["Si", 0.628, 0.7248, 0.9311], ["O", 0.7077, 0.6381, 0.2537], ["Si", 0.9543, 0.3532, 0.993], ["Mg", 0.0409, 0.7137, 0.4786], ["O", 0.2878, 0.8119, 0.4592], ["Mg", 0.4264, 0.4153, 0.9428], ["Mg", 0.3429, 0.6912, 0.3444], ["N", 0.3506, 0.1973, 0.6598], ["Mg", 0.2271, 0.2854, 0.0475], ["O", 0.2168, 0.8066, 0.9006], ["O", 0.1953, 0.5664, 0.1181], ["Mg", 0.1377, 0.9964, 0.5116], ["Mg", 0.1828, 0.0719, 0.1926], ["Mg", 0.4766, 0.8506, 0.1438], ["O", 0.8988, 0.6039, 0.7155], ["O", 0.4272, 0.8425, 0.3008], ["Si", 0.9025, 0.9812, 0.1546], ["O", 0.874, 0.9975, 0.0149], ["Mg", 0.7093, 0.3387, 0.5881], ["O", 0.5706, 0.2763, 0.5163], ["O", 0.5588, 0.4263, 0.2866], ["O", 0.4054, 0.5943, 0.2133], ["Mg", 0.0894, 0.5565, 0.2449], ["O", 0.3677, 0.1792, 0.0687], ["Mg", 0.1828, 0.9572, 0.8136], ["Si", 0.4261, 0.594, 0.5846], ["Mg", 0.8815, 0.5936, 0.8909], ["Mg", 0.6249, 0.2176, 0.8825], ["Mg", 0.5025, 0.9546, 0.8608], ["O", 0.4066, 0.2507, 0.3165], ["Mg", 0.4883, 0.1515, 0.4232], ["O", 0.5405, 0.9267, 0.6818], ["O", 0.1552, 0.648, 0.3684], ["O", 0.4113, 0.0106, 0.4681], ["O", 0.7333, 0.4509, 0.4676], ["O", 0.2873, 0.3631, 0.5053], ["O", 0.4643, 0.5812, 0.449], ["O", 0.6376, 0.0521, 0.8633], ["Mg", 0.6303, 0.5532, 0.3825], ["Mg", 0.381, 0.0155, 0.6358], ["O", 0.1062, 0.7987, 0.1187], ["N", 0.5168, 0.7705, 0.8461], ["Si", 0.3571, 0.0536, 0.0057], ["O", 0.7661, 0.3231, 0.2255], ["Mg", 0.7061, 0.4336, 0.9503], ["O", 0.2834, 0.594, 0.5908], ["O", 0.9474, 0.7313, 0.9675], ["O", 0.1511, 0.2391, 0.2036], ["O", 0.706, 0.1985, 0.0355], ["N", 0.8793, 0.8362, 0.1811], ["N", 0.0122, 0.0026, 0.8183], ["O", 0.879, 0.3219, 0.6199], ["O", 0.6382, 0.9242, 0.1861], ["O", 0.9816, 0.2246, 0.3595], ["Mg", 0.8859, 0.9481, 0.4908], ["O", 0.7571, 0.9203, 0.3838], ["Mg", 0.6955, 0.0066, 0.7148], ["N", 0.8034, 0.0775, 0.2091], ["Mg", 0.8218, 0.7419, 0.6353], ["Mg", 0.6643, 0.31, 0.3579], ["Si", 0.8431, 0.2793, 0.7538], ["O", 0.3328, 0.5494, 0.9028], ["O", 0.9551, 0.6302, 0.182], ["Mg", 0.246, 0.7733, 0.615], ["O", 0.0, 0.4169, 0.2489], ["N", 0.4755, 0.4973, 0.6798], ["O", 0.7245, 0.8252, 0.9565], ["O", 0.4355, 0.7331, 0.6274], ["O", 0.4704, 0.2767, 0.8367], ["Si", 0.0135, 0.2776, 0.2359], ["Mg", 0.8188, 0.754, 0.3365], ["Mg", 0.8768, 0.5129, 0.5272], ["O", 0.868, 0.6832, 0.48], ["Mg", 0.4814, 0.3226, 0.6567], ["O", 0.3446, 0.3986, 0.0985], ["Mg", 0.0971, 0.8734, 0.2849], ["Mg", 0.714, 0.7753, 0.1372], ["Mg", 0.3687, 0.7094, 0.9311], ["N", 0.114, 0.52, 0.788], ["N", 0.8363, 0.9118, 0.6717], ["N", 0.9401, 0.2411, 0.1007], ["Mg", 0.9629, 0.119, 0.938], ["Mg", 0.4742, 0.3004, 0.1649], ["Si", 0.3508, 0.1997, 0.8085], ["N", 0.9427, 0.2801, 0.8615], ["Mg", 0.6363, 0.5422, 0.7352], ["N", 0.8635, 0.464, 0.0088], ["Si", 0.3036, 0.5058, 0.1801], ["Si", 0.5444, 0.7847, 0.701], ["Si", 0.0431, 0.5904, 0.6848], ["O", 0.0284, 0.8777, 0.4353], ["Mg", 0.2442, 0.2718, 0.3445], ["Si", 0.9289, 0.0241, 0.7032], ["O", 0.252, 0.2813, 0.8689], ["O", 0.8248, 0.1342, 0.7273], ["Si", 0.9702, 0.7457, 0.1063], ["Mg", 0.1924, 0.5104, 0.4703], ["O", 0.6556, 0.7068, 0.663], ["O", 0.042, 0.5243, 0.5543], ["O", 0.0936, 0.3823, 0.9949]]}, "structure_after_r2scan": {"lattice_angstrom": [[11.764, 0.069, 0.007], [0.069, 11.377, 0.007], [0.007, 0.007, 11.53]], "sites_fractional": [["O", 0.0854, 0.7221, 0.6457], ["Mg", 0.0036, 0.2363, 0.5306], ["Mg", 0.285, 0.5127, 0.7439], ["Si", 0.8013, 0.2136, 0.1454], ["O", 0.235, 0.9677, 0.3245], ["O", 0.4672, 0.9774, 0.0266], ["O", 0.5768, 0.7036, 0.0628], ["O", 0.3324, 0.7842, 0.0821], ["Mg", 0.8964, 0.8782, 0.887], ["O", 0.1231, 0.2836, 0.6486], ["Mg", 0.4218, 0.4121, 0.3878], ["O", 0.5633, 0.4148, 0.0324], ["N", 0.7114, 0.3497, 0.7802], ["Si", 0.2165, 0.8474, 0.0367], ["N", 0.2239, 0.9964, 0.0459], ["N", 0.3484, 0.0588, 0.8497], ["Si", 0.3504, 0.9149, 0.3861], ["Si", 0.2373, 0.2521, 0.5775], ["Mg", 0.101, 0.3424, 0.8054], ["O", 0.2288, 0.939, 0.6429], ["O", 0.1918, 0.1646, 0.4753], ["O", 0.2623, 0.4644, 0.3063], ["Si", 0.6984, 0.0093, 0.2843], ["O", 0.6926, 0.604, 0.8858], ["O", 0.9796, 0.0711, 0.5769], ["Mg", 0.5662, 0.5431, 0.1539], ["O", 0.0297, 0.999, 0.2107], ["O", 0.6235, 0.1202, 0.3305], ["Mg", 0.8535, 0.4872, 0.1887], ["Mg", 0.6984, 0.0123, 0.0201], ["Mg", 0.1657, 0.5422, 0.9534], ["Si", 0.628, 0.726, 0.9311], ["O", 0.7109, 0.6333, 0.2529], ["Si", 0.9554, 0.354, 0.9958], ["Mg", 0.0242, 0.7142, 0.485], ["O", 0.3019, 0.7987, 0.451], ["Mg", 0.4228, 0.4127, 0.9417], ["Mg", 0.3848, 0.6945, 0.343], ["N", 0.3483, 0.2011, 0.6578], ["Mg", 0.2261, 0.2877, 0.0503], ["O", 0.2158, 0.8054, 0.8998], ["O", 0.1983, 0.5738, 0.1157], ["Mg", 0.1307, 0.0009, 0.5094], ["Mg", 0.1751, 0.0645, 0.1987], ["Mg", 0.4787, 0.8513, 0.1383], ["O", 0.9002, 0.6056, 0.7161], ["O", 0.441, 0.8524, 0.2991], ["Si", 0.9061, 0.9782, 0.1601], ["O", 0.8813, 0.9958, 0.0179], ["Mg", 0.7104, 0.331, 0.5917], ["O", 0.5753, 0.265, 0.5223], ["O", 0.5593, 0.4241, 0.2886], ["O", 0.4124, 0.5961, 0.2078], ["Mg", 0.0896, 0.558, 0.2402], ["O", 0.3656, 0.1817, 0.0644], ["Mg", 0.1787, 0.9527, 0.8066], ["Si", 0.4259, 0.5941, 0.5864], ["Mg", 0.8787, 0.5928, 0.8903], ["Mg", 0.6239, 0.2204, 0.8877], ["Mg", 0.5021, 0.9596, 0.8609], ["O", 0.4041, 0.2521, 0.3186], ["Mg", 0.489, 0.1493, 0.4223], ["O", 0.5408, 0.929, 0.6818], ["O", 0.1284, 0.6631, 0.3638], ["O", 0.409, 0.0105, 0.4699], ["O", 0.7344, 0.4441, 0.4709], ["O", 0.2803, 0.3672, 0.5012], ["O", 0.4712, 0.5828, 0.4512], ["O", 0.6373, 0.0533, 0.8643], ["Mg", 0.6362, 0.5487, 0.3846], ["Mg", 0.3753, 0.0164, 0.6366], ["O", 0.1039, 0.7976, 0.1147], ["N", 0.5169, 0.771, 0.8475], ["Si", 0.3505, 0.0538, 0.0029], ["O", 0.7692, 0.3251, 0.2269], ["Mg", 0.7074, 0.4312, 0.9534], ["O", 0.2854, 0.5937, 0.5873], ["O", 0.9473, 0.7312, 0.9643], ["O", 0.1509, 0.2381, 0.207], ["O", 0.7142, 0.1985, 0.0354], ["N", 0.8773, 0.832, 0.1809], ["N", 0.0115, 0.0021, 0.8153], ["O", 0.88, 0.3276, 0.6247], ["O", 0.642, 0.9274, 0.1789], ["O", 0.9825, 0.2221, 0.3628], ["Mg", 0.8838, 0.953, 0.4878], ["O", 0.7535, 0.9205, 0.3831], ["Mg", 0.695, 0.0079, 0.7155], ["N", 0.8076, 0.0775, 0.2133], ["Mg", 0.8131, 0.7416, 0.6362], ["Mg", 0.6653, 0.3051, 0.3568], ["Si", 0.8439, 0.282, 0.7587], ["O", 0.3314, 0.5505, 0.9004], ["O", 0.9567, 0.6252, 0.1729], ["Mg", 0.2424, 0.7713, 0.6053], ["O", 0.0019, 0.4176, 0.2534], ["N", 0.4738, 0.4939, 0.6801], ["O", 0.7241, 0.8268, 0.9549], ["O", 0.434, 0.7341, 0.6309], ["O", 0.4709, 0.2727, 0.834], ["Si", 0.0146, 0.2763, 0.2394], ["Mg", 0.8158, 0.7531, 0.3364], ["Mg", 0.8754, 0.5061, 0.5353], ["O", 0.8583, 0.6805, 0.4821], ["Mg", 0.482, 0.3184, 0.6564], ["O", 0.3441, 0.4009, 0.1011], ["Mg", 0.1095, 0.8436, 0.2987], ["Mg", 0.7169, 0.7737, 0.1349], ["Mg", 0.3675, 0.7119, 0.9293], ["N", 0.1144, 0.5205, 0.7876], ["N", 0.8352, 0.9133, 0.6706], ["N", 0.9434, 0.2403, 0.1046], ["Mg", 0.9724, 0.1166, 0.9424], ["Mg", 0.4695, 0.2949, 0.1646], ["Si", 0.3497, 0.2015, 0.8067], ["N", 0.9446, 0.2801, 0.8638], ["Mg", 0.6315, 0.5369, 0.7387], ["N", 0.8617, 0.4636, 0.0107], ["Si", 0.3057, 0.5141, 0.1779], ["Si", 0.5425, 0.7852, 0.7019], ["Si", 0.0425, 0.5915, 0.6856], ["O", 0.0253, 0.8796, 0.44], ["Mg", 0.244, 0.2744, 0.3455], ["Si", 0.9262, 0.0262, 0.7025], ["O", 0.2566, 0.2904, 0.8684], ["O", 0.823, 0.1368, 0.7284], ["Si", 0.9703, 0.7454, 0.1032], ["Mg", 0.1874, 0.5229, 0.4651], ["O", 0.6516, 0.7046, 0.6634], ["O", 0.0396, 0.5258, 0.5537], ["O", 0.0926, 0.384, 0.9973]]}, "run_times": ["r²SCAN and HSE06 on the channel's crystal in our DFT code (4 atoms): 11 s on 16 vCPUs (Intel Xeon).", "melt, quench and vibrations of the glass with PET-MAD, 6 runs (131 atoms): 1,173 to 3,138 s each on 4 vCPUs (AMD EPYC, Intel Xeon).", "r²SCAN relaxation of the glass in our DFT code, 6 runs (131 atoms): 105 to 505 s each on 16 vCPUs (AMD EPYC, Intel Xeon).", "levels of the glass in our DFT code, once with HSE06 and twice with dielectric-dependent PBE0, 6 runs (131 atoms): 278 to 562 s each on 16 vCPUs (AMD EPYC, Intel Xeon).", "melt and quench of the insulator on the channel with PET-MAD, 10 runs (314 atoms): 866 to 1,285 s each on 16 vCPUs (AMD EPYC, Intel Xeon).", "r²SCAN relaxation of the stack in our DFT code, 10 runs (404 atoms): 358 to 999 s each on 16 vCPUs (AMD EPYC, Intel Xeon)."]}